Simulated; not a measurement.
{"property": "how strain changes a hop's barrier", "host": "wurtzite GaN", "formula": "GaN", "defect": "an interstitial Ru", "symbol": "Ru_i", "method": "Plane-wave PAW DFT, in a supercell of 156 sites with one k-point away from Γ, Gaussian smearing of 0.01 eV and no symmetry, at 0 K and without vibrations, dispersion or spin–orbit coupling. The starts are the lowest form and the highest saddle of the lowest path for long-range travel that a search with elastic bands had found in r²SCAN, without strain and with an older build. r²SCAN relaxed the atoms to 0.005 eV/Å without strain, and to 0.01 at each strain of the series. The saddle, to twice those forces, came from a minimum-mode search that tested its curvature and order once but not its ends, and was mostly followed by relaxations across that mode and our own Newton steps along it. HSE06 and PBEsol each moved the atoms again, without strain. Each method has its own lattice and elastic constants, and its cutoff's middle is 570 eV in r²SCAN, 510 eV in HSE06 and 510 eV in PBEsol. Each relaxed cell was searched for lower electronic states. A strained one starts from the unstrained structure and magnetic order, so another form may come lower under strain. Dipoles come from the stress less the perfect supercell's, averaged over the defect's own symmetry. Charged formation energies have Kumagai and Oba's correction, with r²SCAN's static permittivity and its slope in the strain. Their dipoles take the band edge's own slope, in place of the program's estimated offset. A barrier is a plain difference of energies.", "known_error": "This kind missed its check against measurements. The main methods missed five measured migration volumes, all small, by 93% of their mean size on average. Only one was in a host with a gap, germanium, where r²SCAN has the right sign but over twice the size. No saddle's anisotropy was checked. A migration volume can depend on the supercell's size, mostly in oxides and Ge. In r²SCAN a larger supercell changed 13 of 77 migration volumes by over 10% and 0.5 Å³, with a median of 19% among those. Ten of them were among the 32 in oxides, and two among the five in Ge.", "definitions": "Strain and stress are positive in tension. The conventional cell's a lies along x and its b in the plane of x and y, and tensors are listed as xx, yy, zz, yz, xz and xy. The elastic dipole is minus the formation energy's slope in the strain, with the atoms' chemical potentials fixed. The relaxation volume is that energy's slope in the pressure, where 1 Å³ is 6.24 meV/GPa. It's the crystal's change of volume at a fixed number of sites. An atom's listed neighbours are only its nearest, and may leave out bonds that are over about a tenth longer. A charged defect's values depend on where its electrons go, and have the Fermi level tied to the valence band's top unless they name the conduction band. Where a strain splits either edge, dipoles and slopes take its mean. The barrier is the saddle's energy over the lowest form's, which needn't lie beside it, and leaves out the defect's formation. The migration dipole is the saddle's less the mean over the lowest form's orientations, and a positive migration volume means that pressure raises the barrier. Under biaxial strain the crystal is a film on the named plane with a free face, and under uniaxial stress a bar along the named direction with free sides, both by linear elasticity. Slopes are for the printed orientation under each equivalent plane or direction. The series takes at each sign the one that lowers the energy most, as if the defect could turn, and does so for the form and the saddle separately, so it gives the easiest copy of this hop, which needn't be enough for long-range travel. The barrier's slopes hold only while a strain splits the lowest form's orientations by less than kT.", "notes": ["By the search, a change of spin on the way could lower the barrier.", "This charge needn't be the stable one at a given Fermi level.", "Without strain, one such path runs only within one plane, or any equivalent one, and the search found none as low that spreads further.", "In r²SCAN the search for lower electronic states lowered the saddle by 0.13 eV, and the values are for that lower state.", "At a volume change of -1.5% in r²SCAN, the saddle may have changed its form, as its spin moved and its energy is 76 meV lower than the stresses account for.", "At a volume change of -1.5% in r²SCAN, the search took the saddle to another electronic state, 0.07 eV lower.", "At a volume change of +1.5% in r²SCAN, the saddle may have changed its form, as its spin moved and its energy is 76 meV lower than the stresses account for.", "At a volume change of +1.5% in r²SCAN, the search took the saddle to another electronic state, 0.07 eV lower.", "At a biaxial strain of -2% in r²SCAN, the saddle may have changed its form, as its spin moved.", "At a biaxial strain of -1% in r²SCAN, the saddle may have changed its form, as its spin moved and its energy is 78 meV lower than the stresses account for.", "At a biaxial strain of -1% in r²SCAN, the search took the saddle to another electronic state, 0.07 eV lower.", "At a biaxial strain of +1% in r²SCAN, the saddle may have changed its form, as its spin moved and its energy is 74 meV lower than the stresses account for.", "At a biaxial strain of +1% in r²SCAN, the search took the saddle to another electronic state, 0.07 eV lower.", "At a biaxial strain of +2% in r²SCAN, the saddle may have changed its form, as its spin moved.", "At a uniaxial strain of -1% in r²SCAN, the saddle may have changed its form, as its spin moved and its energy is 77 meV lower than the stresses account for.", "At a uniaxial strain of -1% in r²SCAN, the search took the saddle to another electronic state, 0.07 eV lower.", "At a uniaxial strain of +1% in r²SCAN, the saddle may have changed its form, as its spin moved and its energy is 72 meV lower than the stresses account for.", "At a uniaxial strain of +1% in r²SCAN, the search took the saddle to another electronic state, 0.06 eV lower."], "host_crystal": {"space_group": "P6_3mc", "a_b_c_Å": {"r²SCAN": [3.184, 3.184, 5.184], "HSE06": [3.185, 3.185, 5.178], "PBEsol": [3.183, 3.183, 5.185]}, "volume_per_atom_Å3": {"r²SCAN": 11.38, "HSE06": 11.37, "PBEsol": 11.37}, "bulk_modulus_GPa": {"r²SCAN": 196, "HSE06": 199, "PBEsol": 189}, "elastic_constants_in_r²SCAN_GPa": {"C11": 362, "C12": 133, "C13": 94, "C33": 400, "C44": 98, "C66": 115}, "band_gap_eV": {"r²SCAN": 2.37, "HSE06": 3.22, "PBEsol": 1.89}, "gap_under_pressure_meV_per_GPa": {"r²SCAN": 35.7, "HSE06": 38.6, "PBEsol": 34.9}}, "lowest_form": {"charge": 2, "net_spin_μB": 0, "structure_in_r²SCAN": {"point_group_within_0.1_Å": "3m", "in_words": "One Ru lies between the sites, with 6 N at 2.21 to 2.25 Å, 3 Ga at 2.29 Å and 3 Ga at 2.73 Å. The host's other largest moves are Ga by 0.33 Å, Ga by 0.32 Å and Ga by 0.32 Å.", "nearest_atoms_Å": ["Ru 0.00 0.00 0.00", "N 0.00 1.82 1.24", "N -1.58 -0.91 1.24", "N 1.58 -0.91 1.24", "N -1.58 0.91 -1.31", "N 1.58 0.91 -1.31", "N 0.00 -1.82 -1.31", "Ga -1.85 -1.07 -0.83", "Ga 1.85 -1.07 -0.83", "Ga 0.00 2.14 -0.83", "Ga 0.00 -1.91 1.95", "Ga 1.66 0.96 1.95", "Ga -1.66 0.95 1.95"]}, "Bader_charges_and_volumes_in_r²SCAN": "Ru +0.64 e and 12.0 Å³; the perfect host's Ga +1.67 e and 9.2 Å³; the perfect host's N -1.67 e and 13.6 Å³", "elastic_dipole_eV": {"r²SCAN": [22.1, 22.1, 8.6, 0.0, 0.0, 0.0], "HSE06": [20.7, 20.7, 7.2, 0.0, 0.0, 0.0], "PBEsol": [21.0, 21.0, 7.2, 0.0, 0.0, 0.0]}, "relaxation_volume_Å3": {"r²SCAN": 14.4, "HSE06": 13.0, "PBEsol": 13.9}, "relaxation_volume_with_the_Fermi_level_at_the_conduction_band_Å3": {"r²SCAN": 25.8, "HSE06": 25.4, "PBEsol": 25.1}}, "saddle": {"charge": 2, "net_spin_μB": 0, "structure_in_r²SCAN": {"point_group_within_0.1_Å": "m", "in_words": "One Ru lies between the sites, with 1 N at 1.75 Å, 1 N at 2.19 Å and 2 Ga at 2.29 to 2.34 Å. One N has 1 Ru at 1.75 Å and 2 Ga at 1.89 to 1.90 Å, and lies 0.54 Å from a site of N, which in the perfect crystal has 4 neighbours at a mean 1.95 Å. The host's other largest moves are Ga by 0.79 Å and Ga by 0.76 Å. The largest moments, in μB, are 0.21 on Ru.", "nearest_atoms_Å": ["N 0.64 0.36 0.49", "Ru -0.64 -0.36 -0.49", "Ga 2.04 -0.84 0.93", "Ga 0.28 2.17 0.93", "N -1.44 -0.82 -2.47", "Ga -1.92 -1.07 1.27", "Ga 0.36 0.21 -2.53"]}, "Bader_charges_and_volumes_in_r²SCAN": "Ru +0.52 e and 15.8 Å³; N -1.26 e and 12.4 Å³", "elastic_dipole_eV": {"r²SCAN": [29.9, 26.4, 26.2, -0.9, -1.6, 3.1], "HSE06": [28.9, 25.5, 25.8, -0.8, -1.4, 2.9], "PBEsol": [26.2, 23.3, 26.0, -0.8, -1.4, 2.6]}, "relaxation_volume_Å3": {"r²SCAN": 22.4, "HSE06": 21.5, "PBEsol": 21.3}, "relaxation_volume_with_the_Fermi_level_at_the_conduction_band_Å3": {"r²SCAN": 33.9, "HSE06": 33.9, "PBEsol": 32.5}}, "hop": {"largest_moves_between_its_ends": "Ru by (1.6, -2.8, 0.0) Å", "barrier_eV": {"r²SCAN": 2.35, "HSE06": 2.64, "PBEsol": 2.37}, "migration_dipole_eV": {"r²SCAN": [7.9, 4.3, 17.6, -0.9, -1.6, 3.1], "HSE06": [8.2, 4.8, 18.6, -0.8, -1.4, 2.9], "PBEsol": [5.3, 2.3, 18.8, -0.8, -1.4, 2.6]}, "migration_volume_Å3": {"r²SCAN": 8.1, "HSE06": 8.5, "PBEsol": 7.4}, "slopes_of_the_barrier": {"meV_per_%_of_biaxial_strain": {"(0 0 1)": {"r²SCAN": -39, "HSE06": -40, "PBEsol": 15}}, "meV_per_%_of_strain_under_uniaxial_stress": {"[1 0 0], [1 1 0]": {"r²SCAN": -37, "HSE06": -36, "PBEsol": -15}, "[0 1 0]": {"r²SCAN": 34, "HSE06": 31, "PBEsol": 44}}}, "classical_rates_with_an_assumed_prefactor_of_1e13_per_s": {"at_400_°C": {"log10_of_hops_per_s": {"r²SCAN": -4.6, "HSE06": -6.7, "PBEsol": -4.8}, "factor_at_1_GPa_of_pressure": {"r²SCAN": 0.42, "HSE06": 0.4, "PBEsol": 0.45}, "range_of_the_methods_in_decades": 2.1}, "at_1000_°C": {"log10_of_hops_per_s": {"r²SCAN": 3.7, "HSE06": 2.6, "PBEsol": 3.6}, "factor_at_1_GPa_of_pressure": {"r²SCAN": 0.63, "HSE06": 0.62, "PBEsol": 0.65}, "range_of_the_methods_in_decades": 1.1}}}, "agreement_of_the_methods": "Each of the defect's volumes and slopes has 3 methods. Of the 8 that aren't close to zero, they differ on the sign of 1 (the biaxial slope for the barrier on (0 0 1)), and their range is a median 11% of the largest size.", "series_in_r²SCAN": {"hydrostatic_pressure": {"volume_change_%": [-1.5, 0.0, 1.5], "pressure_GPa": [3.05, 0.0, -2.84], "lowest_form": {"mean_distance_from_Ru_to_its_6_nearest_N_Å": [2.218, 2.228, 2.239]}, "saddle": {"mean_distance_from_Ru_to_its_1_nearest_N_Å": [1.754, 1.751, 1.758]}, "barrier_eV": [2.426, 2.352, 2.127]}, "biaxial_strain_on_(0 0 1)": {"strain_%": [-2.0, -1.0, 0.0, 1.0, 2.0], "stress_GPa": [-9.67, -4.67, 0.0, 4.32, 8.31], "volume_change_per_unit_strain": 1.53, "lowest_form": {"mean_distance_from_Ru_to_its_6_nearest_N_Å": [2.207, 2.218, 2.228, 2.239, 2.25]}, "saddle": {"mean_distance_from_Ru_to_its_1_nearest_N_Å": [1.756, 1.756, 1.751, 1.755, 1.757]}, "barrier_eV": [2.301, 2.3, 2.352, 2.224, 2.134]}, "uniaxial_stress_along_[1 0 0]_unless_another_is_named": {"strain_%": [-1.0, 0.0, 1.0], "stress_GPa": [-3.1, 0.0, 2.98], "volume_change_per_unit_strain": 0.52, "lowest_form": {"mean_distance_from_Ru_to_its_6_nearest_N_Å": [2.225, 2.228, 2.232]}, "saddle": {"direction": ["[0 1 0]", null, "[1 0 0]"], "mean_distance_from_Ru_to_its_1_nearest_N_Å": [1.755, 1.751, 1.755]}, "barrier_eV": [2.236, 2.352, 2.232]}}, "run_times": ["r²SCAN relaxation and search for lower states of the perfect supercell, in the DFT code (156 atoms): 181 s on 8 vCPUs (AMD EPYC).", "r²SCAN relaxation and search for lower states, in the DFT code (157 atoms): 416 s on 8 vCPUs (Intel Xeon).", "r²SCAN relaxations and searches for lower states under strain of the perfect supercell, in the DFT code, 4 runs (156 atoms): 207 to 513 s each on 8 vCPUs (AMD EPYC).", "r²SCAN relaxations and searches for lower states under strain, in the DFT code (157 atoms): 4,418 s on 8 vCPUs (Intel Xeon).", "r²SCAN saddle search and search for lower states, in the DFT code (157 atoms): 6,675 s on 8 vCPUs (Intel Xeon).", "r²SCAN saddle searches and searches for lower states under strain, in the DFT code (157 atoms): 6,739 s on 8 vCPUs (AMD EPYC).", "HSE06 relaxation and search for lower states of the perfect supercell, in the DFT code (156 atoms): 30 s on one H200.", "HSE06 relaxation and search for lower states, in the DFT code (157 atoms): 822 s on 16 vCPUs (AMD EPYC).", "HSE06 saddle search and search for lower states, in the DFT code (157 atoms): 3,512 s on 16 vCPUs (Intel Xeon 6975P-C).", "PBEsol relaxation and search for lower states of the perfect supercell, in the DFT code (156 atoms): 77 s on 8 vCPUs (AMD EPYC).", "PBEsol relaxation and search for lower states, in the DFT code (157 atoms): 168 s on 8 vCPUs (Intel Xeon).", "PBEsol saddle search and search for lower states, in the DFT code (157 atoms): 4,355 s on 8 vCPUs (Intel Xeon)."]}